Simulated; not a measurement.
{"formula": "ScMnRu2", "space_group": "P4/mmm", "property": "electric field gradients and quadrupole couplings", "method": {"name": "r²SCAN", "program": "dft", "known_error": "In our tests on 74 crystals, none a known magnet or with a U, 83 quadrupole couplings lay typically 10% from the measured ones, but small ones can be far off, and in four salts with nearly degenerate d orbitals Fe's Mössbauer splittings were mostly 1.6 to 3 times too large."}, "notes": ["The gradients are for atoms at rest. Vzz is the tensor's principal value of largest size. A coupling is the size of eQVzz/h, for the isotope's tabulated quadrupole moment Q (Stone, IAEA, INDC(NDS)-0833, 2021).", "The gradients are those of the magnetic state, whose order, uneven filling of the orbitals or slight distortion can give a site a gradient or an asymmetry that the structure's symmetry forbids. Where it makes a site's atoms differ, the largest is given. An NQR line leaves out the hyperfine field of that order, which would split it.", "The remaining notes are on the crystal's structure and ground state.", "r²SCAN can give a metal moments that are too large, or that the real one lacks, and can choose the wrong order."], "caution": "Some of these results are doubtful; see the notes after them.", "values": {"sites": {"Sc": {"Vzz_1e21_V_per_m2": 0.43, "asymmetry": 0.0, "Vzz_axis": "along c", "isotope": "45Sc", "quadrupole_coupling_size_MHz": 2.28, "highest_NQR_line_MHz": 0.488}, "Mn": {"Vzz_1e21_V_per_m2": -0.12, "asymmetry": 0.0, "isotope": "55Mn", "quadrupole_coupling_size_MHz": 0.955, "highest_NQR_line_MHz": 0.287}, "Ru": {"Vzz_1e21_V_per_m2": -2.2, "asymmetry": 0.84, "isotope": "101Ru", "quadrupole_coupling_size_MHz": 24.5, "highest_NQR_line_MHz": 6.65}}}, "structure": {"cell": {"a": 4.341, "c": 3.139}, "sites": [["Sc", "1a", 0, 0, 0], ["Mn", "1c", 0.5, 0.5, 0], ["Ru", "2e", 0, 0.5, 0.5]], "relaxed_in": "r²SCAN", "starting_structure": "a calculated one from the Alexandria database"}, "ground_state": {"method": "r²SCAN", "program": "dft", "energy_above_hull_meV_per_atom": 19, "magnetic_order": "ferromagnetic", "kind_of_order_is_decided_in_this_method": false}, "notes_on_the_results": {"notes": ["At Mn and Ru, a coarser mesh of k-points may change the gradient by up to a quarter, or by 0.04 × 10²¹ V/m² where it is small.", "Where the asymmetry is near 1, Vzz's sign and axis say little.", "The remaining notes are on the crystal's structure and ground state.", "The magnetic order is undecided, since the lowest states are too close to rank with confidence."]}, "run_times": {"this_property": ["r²SCAN single point with electric field gradients, 2 runs (4 atoms, spin-polarised): 20 s (6,656 k-points) and 65 s (16,200 k-points) on 16 vCPUs (AMD EPYC)."]}}